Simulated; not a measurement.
{"formula": "Ti4Rh5Cu", "space_group": "P4/mmm", "property": "orbital make-up of the electronic states", "method": {"name": "r²SCAN, with Löwdin's projections of the states", "program": "our DFT code", "known_error": "In our tests on 61 crystals, our DFT code and VASP agreed within 0.05 eV on a centre and 1 point on a share nine times in ten, but another choice of orbitals often changes a share by 10 to 60% of itself, and typically moves a centre by 0.1 eV, or by 0.3 for an early metal's d and 0.7 for a metal's p."}, "notes": ["Our DFT code projects the states on free atoms' orbitals, made orthogonal by Löwdin's method, and our own script averages over energy, so counts and shares are approximate.", "A shell's centre is the mean energy of the middle 80% of its filled states, over all its element's atoms, and its marks are the means around their 10% and 90% points. Its count includes its share of the bonds, so a formally empty shell has one too.", "Energies are from the Fermi level, and states are counted down to −12 eV, or −17 for Ti 3d. A shell may have gaps between its marks, so its centre is a mean and needn't be a level. Weight in a distant band can pull a mark far out, and the centre too.", "Densities of states are of both spins, and are converged to about 5%, except beside narrow peaks and in dips. Those at the Fermi level are averaged over about 0.1 eV, so beside a steep edge they take in its tail.", "The rest of the states lies in shells that aren't named, such as most elements' outer s, or in no orbital, as between the atoms. Most metals' empty p shells aren't projected on, so their neighbours' counts and shares take in part of that weight."], "values": {"filled_shells": {"Ti 3d": {"electrons_per_atom": 2.7, "centre_eV": -2.94, "lower_mark_eV": -5.0, "upper_mark_eV": -0.5}, "Rh 4d": {"electrons_per_atom": 8.3, "centre_eV": -3.42, "lower_mark_eV": -5.0, "upper_mark_eV": -1.5}, "Cu 3d": {"electrons_per_atom": 9.7, "centre_eV": -2.65, "lower_mark_eV": -4.3, "upper_mark_eV": -1.4}}, "states_at_the_fermi_level_per_eV_per_atom": 0.69, "mean_states_per_eV_per_atom_in_ranges_from_the_fermi_level": {"−1.5 to 0 eV": 0.61, "−0.3 to 0 eV": 0.61, "0 to 0.3 eV": 0.9, "0 to 1.5 eV": 1.38}, "shares_at_the_fermi_level_percent": {"Ti 3d": 51, "Rh 4d": 37, "Cu 3d": 1, "the rest": 12}, "states_at_the_fermi_level_per_eV_per_atom_of_its_element": {"Ti 3d": 0.87, "Rh 4d": 0.51, "Cu 3d": 0.039}}, "structure": {"cell": {"a": 3.127, "c": 14.641}, "sites": [["Ti", "2g", 0, 0, 0.1033], ["Ti", "2g", 0, 0, 0.3148], ["Rh", "1c", 0.5, 0.5, 0], ["Rh", "2h", 0.5, 0.5, 0.2037], ["Rh", "2h", 0.5, 0.5, 0.4019], ["Cu", "1b", 0, 0, 0.5]], "relaxed_in": "r²SCAN", "starting_structure": "a calculated one from the Alexandria database"}, "ground_state": {"method": "r²SCAN", "program": "our DFT code", "energy_above_hull_meV_per_atom": 32, "magnetic_order": "none"}, "notes_on_the_results": {"notes": ["Within 1.5 eV of the Fermi level the density of states, per eV and atom and averaged over about 0.1 eV, is highest (1.65) at +1.10 eV. Within 1.5 eV of the Fermi level it is lowest (0.33) at −0.60 eV."]}, "run_times": {"this_property": ["Our DFT code, r²SCAN single point with density of states (10 atoms, 363 k-points, 2,205-point k-mesh for the density of states): 21 s on 16 vCPUs (AMD EPYC)."]}}